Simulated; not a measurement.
{"formula": "Cs2RbGaBi2", "space_group": "Ibam", "property": "relaxed structure and formation energy", "method": {"name": "r²SCAN+rVV10", "program": "dft"}, "notes": ["The values with spin–orbit coupling rest on a further run, with no atom moved. All the others leave it out.", "The hull is built from a list of measured and predicted phases of these elements, in the same method. Most of those were relaxed by a learned potential and then loosely by DFT, which in a few left the potential's cell as it was.", "Without spin–orbit coupling, which lowers free atoms of Tl, Pb, Bi and Po, the cohesive energy is too high.", "The formation energy is relative to bcc Cs, bcc Rb, α-Ga and rhombohedral Bi.", "Our list of phases has no other structure of this formula, so none was compared.", "Its two gaps alone don't show whether spin–orbit coupling has inverted the bands.", "Without spin–orbit coupling, the gap in r²SCAN+rVV10 of a compound of Pb, Bi or Po can be far wider than the real one, as it is in PbTe and Bi₂Te₃.", "With spin–orbit coupling a gap in r²SCAN+rVV10 is usually too narrow, unless the bands are inverted, so it needn't be nearer the real one than the gap without."], "caution": "Some of these results are doubtful; see the notes after them.", "structure": {"cell": {"a": 8.628, "b": 16.311, "c": 7.567}, "sites": [["Cs", "8j", 0.2276, 0.3317, 0], ["Rb", "4a", 0, 0, 0.25], ["Ga", "4b", 0.5, 0, 0.25], ["Bi", "8j", 0.1784, 0.5902, 0]], "relaxed_in": "r²SCAN+rVV10", "before_relaxation": {"source": "a calculated one from the Alexandria database", "space_group": "Ibam", "cell": {"a": 9.151, "b": 16.513, "c": 7.752}, "sites": [["Cs", "8j", 0.1995, 0.3285, 0], ["Rb", "4a", 0, 0, 0.25], ["Ga", "4b", 0.5, 0, 0.25], ["Bi", "8j", 0.1803, 0.5845, 0]]}}, "values": {"formation_energy_eV_per_atom": -0.476, "energy_above_hull_meV_per_atom": 22, "cohesive_energy_eV_per_atom": 2.23, "band_gap_eV": 0.41, "gap_is_direct": false, "least_direct_gap_eV": 0.45, "density_g_per_cm3": 5.23, "volume_Å3_per_atom": 44.37, "magnetic_order": "none", "formation_energy_with_spin_orbit_eV_per_atom": -0.473, "band_gap_with_spin_orbit_eV": 0.11, "least_direct_gap_with_spin_orbit_eV": 0.14, "dimensions_of_bonding": 3, "is_polar": false, "nearest_neighbours_Å": {"Ga–Bi": 2.85, "Rb–Bi": 3.67, "Cs–Bi": 3.73}, "neighbours": {"Cs": "5 Bi at 3.73 to 4.24 Å, 2 Ga at 3.87 Å, 2 Rb at 4.08 Å and 2 Cs at 4.64 Å", "Rb": "4 Bi at 3.67 Å, 2 Rb at 3.78 Å and 4 Cs at 4.08 Å", "Ga": "4 Bi at 2.85 Å, 2 Ga at 3.78 Å and 4 Cs at 3.87 Å", "Bi": "2 Ga at 2.85 Å (83° apart), 2 Rb at 3.67 Å and 4 Cs (1 at 3.73, 2 at 4.01 and 1 at 4.02 Å) [1 more Cs at 4.24 Å]"}, "lowest_mixture_of_other_formulas": [{"formula": "Cs2GaBi2", "space_group": "Pnma", "share_of_atoms": 0.439, "formation_energy_eV_per_atom": -0.487, "structure_is_by_analogy": true}, {"formula": "Cs6GaBi3", "space_group": "P2_1/m", "share_of_atoms": 0.263, "formation_energy_eV_per_atom": -0.56, "structure_is_by_analogy": true}, {"formula": "Rb6GaBi3", "space_group": "P2_1/m", "share_of_atoms": 0.263, "formation_energy_eV_per_atom": -0.49, "structure_is_by_analogy": true}, {"formula": "RbGa3", "space_group": "I-4m2", "share_of_atoms": 0.035, "formation_energy_eV_per_atom": -0.231, "structure_is_from": "the Materials Project"}], "energy_above_that_mixture_meV_per_atom": 22}, "notes_on_the_results": {"notes": ["DFT reaches this structure both by itself and after a learned potential has taken the relaxation's first steps. No distortion of lower symmetry was looked for, except any that an order of spins or orbitals brings, so the crystal may be unstable against one.", "With a gap as narrow as this crystal's, r²SCAN+rVV10 can put the wrong valley lowest, as it does in Ge.", "No moments survive from a start with parallel spins.", "The band gap is indirect, from a point near k = (0, 0.51, 0) to Γ. At their nearest, the two edges' k-points lie 0.20 Å⁻¹ apart. The least direct gap lies at Γ. Here k is in the reciprocal axes of the conventional cell."], "on_the_method": {"known_error": "On compounds with a large volume per atom in our tests, it missed measured formation enthalpies by 0.06 eV per atom and volumes by 1.7% on average. Its competing phases and elements may have used any of our builds. Put on one zero, their energies agreed within 0.13 meV per atom in nine of ten, but about one magnetic run in fifty ended in another state."}}, "run_times": {"relaxation_and_ground_state": ["The learned potential PET-MAD, first guess at the structure, which DFT may not use (12 atoms): 13 s on 4 vCPUs (Intel Xeon).", "r²SCAN+rVV10 single point, 3 runs (12 atoms): from 13 s (32 k-points) to 18 s (16 k-points, spin-polarised) on 4 vCPUs (Intel Xeon), summing to 46 s.", "r²SCAN+rVV10 relaxation, 2 runs (12 atoms): 9 s (75 k-points, 2 steps) and 13 s (32 k-points, 7 steps) on 16 vCPUs (Intel Xeon).", "r²SCAN+rVV10 relaxation (12 atoms, 16 k-points, 6 steps): 23 s on 4 vCPUs (Intel Xeon).", "r²SCAN+rVV10 single point with band energies (12 atoms, 48 k-points, bands at 63 k-points): 13 s on 16 vCPUs (Intel Xeon).", "r²SCAN+rVV10 single point with band energies (12 atoms, 48 k-points, bands at 11 k-points): 19 s on 4 vCPUs (Intel Xeon).", "r²SCAN+rVV10+SOC single point with band energies, 2 runs (12 atoms, 32 k-points): 30 s (bands at 12 k-points) and 39 s (with a search for the band edges over many further k-points) on 16 vCPUs (Intel Xeon).", "Together these used 34 vCPU-minutes."]}}